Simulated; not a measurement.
{"material": "amorphous Hf₇₀La₂₃Si₇ oxynitride with 43% N", "nominal_atomic_percent": {"Hf": 27.44, "La": 9.01, "N": 26.15, "O": 34.66, "Si": 2.74}, "how_its_cells_were_made": "The learned potential PET-MAD-S 1.6 cooled 6 melts of about 100 atoms (starting temperature 4300 to 4500 K) at 95 to 99 K/ps, with its pressure corrected to DFT's, to 45% of their starting temperature, and then to 300 K in a few ps. VASP, in r²SCAN+rVV10 without spin, then relaxed each glass's atoms and volume at 0 K. Springs kept the hot anions from pairing. So fast a quench leaves more disorder than a real glass has, and the composition may really crystallise or unmix.", "cell": "Number 4 of 6. One cell's values scatter about the glass's.", "atoms_in_the_cell": {"Hf": 26, "La": 9, "N": 25, "O": 34, "Si": 3}, "structure": {"method": "A learned potential's quench, last relaxed in r²SCAN+rVV10 by our DFT code.", "cubic_cell_side_angstrom": 11.022, "positions_angstrom": {"Hf": [[1.85, 10.21, 5.98], [6.51, 1.0, 0.09], [7.36, 3.46, 5.56], [1.03, 2.03, 5.34], [1.93, 2.34, 8.77], [2.06, 5.37, 9.75], [3.51, 9.79, 3.43], [4.35, 6.33, 1.98], [9.53, 10.06, 3.77], [6.91, 9.27, 9.6], [4.43, 10.87, 8.49], [6.71, 2.11, 8.22], [1.16, 0.81, 2.63], [9.09, 1.91, 2.5], [4.35, 4.31, 4.42], [0.65, 9.22, 9.32], [3.27, 10.91, 0.44], [4.05, 2.93, 0.81], [10.71, 5.09, 6.69], [6.13, 1.15, 3.19], [1.23, 7.01, 4.33], [9.67, 9.91, 0.57], [4.15, 8.0, 10.18], [1.81, 8.16, 1.06], [3.98, 1.41, 5.7], [9.69, 3.78, 10.1]], "La": [[9.82, 1.01, 7.76], [4.29, 7.61, 6.5], [8.04, 6.37, 8.26], [8.03, 6.62, 4.65], [5.32, 4.87, 9.46], [6.64, 8.95, 2.16], [7.5, 4.64, 1.56], [0.94, 4.47, 1.9], [6.94, 10.21, 5.92]], "N": [[8.06, 0.5, 3.73], [5.42, 10.37, 3.92], [2.56, 8.62, 4.77], [0.67, 9.02, 7.27], [10.5, 3.19, 5.97], [4.86, 0.95, 1.4], [7.68, 10.24, 0.25], [2.76, 3.27, 5.47], [7.74, 1.68, 6.57], [10.75, 5.39, 4.29], [5.46, 2.43, 4.65], [8.57, 3.57, 3.82], [6.5, 0.08, 8.69], [3.05, 3.74, 10.2], [1.98, 10.09, 1.9], [2.98, 6.51, 0.31], [7.27, 2.15, 1.58], [1.65, 4.29, 7.9], [0.14, 2.65, 3.37], [4.08, 8.43, 1.76], [10.26, 0.23, 1.99], [2.46, 9.25, 10.2], [1.46, 1.09, 7.12], [2.6, 0.63, 4.27], [3.84, 10.42, 6.58]], "O": [[4.96, 10.08, 10.58], [0.38, 5.0, 10.75], [1.66, 5.95, 6.05], [10.57, 10.71, 9.8], [8.41, 2.23, 9.4], [4.11, 5.17, 6.43], [1.08, 6.87, 2.38], [6.35, 6.66, 2.45], [4.59, 1.81, 7.63], [0.17, 0.11, 4.69], [9.79, 7.13, 6.71], [9.7, 3.52, 1.09], [3.47, 6.14, 3.81], [6.62, 7.54, 6.41], [6.21, 4.99, 4.62], [3.56, 6.59, 8.75], [3.55, 3.97, 2.49], [5.6, 2.58, 10.19], [9.29, 9.88, 6.28], [8.58, 8.54, 8.95], [0.1, 2.42, 9.37], [6.12, 7.4, 10.32], [7.86, 8.86, 4.25], [5.01, 8.83, 8.42], [0.01, 8.31, 10.99], [6.52, 4.07, 7.65], [5.26, 4.7, 0.83], [8.55, 5.01, 6.26], [9.23, 8.78, 2.14], [10.73, 8.39, 4.74], [7.94, 4.9, 10.31], [9.99, 5.08, 8.54], [2.26, 1.76, 1.2], [3.08, 0.89, 9.72]], "Si": [[10.33, 8.62, 6.37], [2.58, 4.63, 6.55], [10.18, 3.79, 4.33]]}}, "density": {"method": "The volume that VASP's r²SCAN+rVV10 gave after the learned potential's quench.", "known_error": "It was 4% from the measured density (root mean square) in 45 oxide glasses and dense films.", "g_per_cm3": 8.52}, "thermal_conductivity": {"method": "Calculated by the harmonic theory of Allen and Feldman, in r²SCAN+rVV10 without spin, by our plane-wave PAW DFT code. That relaxed the cell's atoms again at its volume, to 0.003 eV/Å, and found its force constants by perturbation theory, at 500 eV and Γ. They were interpolated to 4×4×4 wavevectors, with the long-ranged forces of the Born charges. A mode's diffusivity sums its couplings to the others by the heat flux, and we gave that sum's delta function a Gaussian's standard deviation of 1.1 meV, which is four spacings of the lower half of the modes. The modes have Bose–Einstein statistics, and the structure is frozen at every temperature. Anharmonicity, the long free paths of sound waves, any electrons' heat and a film's interfaces are left out.", "known_error": "It usually reads low, and it failed its check on films. For about 55 bulk oxide glasses at room temperature, it gave a median 0.8 of the measured value, and 0.65 to 1.1 for eight in ten. About a quarter of those were measured as diffusivities, which we multiplied by our own heat capacities. For 19 oxide and nitride films the median was 0.8 too, but that range was 0.5 to 1.6, and it predicted the changes between one laboratory's films no better than assuming none. In–Zn and In–Ga–Zn oxides read 0.45 to 0.75, and no oxide of Hf or Zr could be checked. Other temperatures are nearly unchecked, and the cold values can be much lower still, as Si₃N₄'s was at 100 K.", "at_300_k_w_per_m_k": 0.725, "along_x_y_and_z_at_300_k_w_per_m_k": [0.688, 0.763, 0.724], "by_temperature_w_per_m_k": {"100 K": 0.378, "150 K": 0.506, "200 K": 0.603, "250 K": 0.674, "300 K": 0.725, "400 K": 0.789, "500 K": 0.824, "600 K": 0.845}}, "dielectric_response": {"method": "Perturbation theory in r²SCAN+rVV10 by our DFT code, on a shifted 2×2×2 mesh, with the ions' part from the harmonic modes at Γ. One soft mode can dominate that part in a cell.", "known_error": "These weren't themselves checked against measurements. In 356 oxide cells both constants were a median 2% above those of a method in VASP, whose static constant erred by about 25% against measured oxides. That one was 1.6 to 1.8 times too high for five of nine films with much La or Zr, and only 0.4 to 0.6 of the four highest measured constants, those of Nb₂O₅, SrTa₂O₆, LaLuO₃ and a bismuth borate.", "electronic_dielectric_constant": 5.41, "static_dielectric_constant": 24.0, "mean_born_charges_e": {"Hf": 4.67, "La": 4.29, "N": -3.2, "O": -2.64, "Si": 3.27}}, "run_times": ["r²SCAN+rVV10 relaxation, perturbation theory with a field and Allen–Feldman sums in our DFT code (97 atoms): 777 s on 16 vCPUs (AMD EPYC)."]}